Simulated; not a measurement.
{"material": "amorphous Ti₀.₈Zr₀.₂O₂ on SiGe₃", "family": "amorphous insulators on silicon, germanium and other cubic channels", "design": {"channel": "SiGe3", "host": "Ti", "guest": "Zr", "share": 0.2, "nitrogen": 0}, "what": "one cell of amorphous Ti₀.₈Zr₀.₂O₂", "formula": "Ti28Zr7O70", "method": "Quenched from the melt with the learned potential PET-MAD, which also gave the vibrations, and relaxed with its cell in r²SCAN (our DFT code). The gap with vibrations is from one snapshot, so its difference from the gap at rest is noisy. A gap is at Γ. It passes over one filled level for every 20 anions, and up to as many empty ones that are spread over fewer than ten atoms. Our DFT code is version 0.2.0, and VASP is version 6.6.1, in our patched build r10. PET-MAD gives forces in two ways, as the gradient of its energy and by a quicker direct prediction, which needn't agree with it. This cell was quenched with the gradient, and the glasses in the method's own check against measurements with the direct forces. The optical permittivity is from r²SCAN in VASP.", "check_against_measurements": {"summary": "This method failed its check, against internal photoemission from one group on 12 channels and photoemission from seven groups on silicon. Between channels, a change in the insulator's conduction edge over the channel's valence edge was 0.68 eV off (root mean square), where 0.5 was allowed and predicting no change gives 0.70. A change of insulator was 0.69 eV off for electrons, against 0.64, and 0.87 for holes, against 0.92. Without silica, both were about twice as far off as predicting no change. Against internal photoemission, the conduction edges of insulators other than silica lay 0.5 eV too low on silicon, on average, and 0.5 eV too high on germanium. Barriers for holes were 0.7 eV too high on average, and Al₂O₃'s and HfO₂'s on silicon 0.9 to 2.3 eV too high. Nine of the alloy channels weren't compared, SiGe among them. The channel's gap, which the barrier for electrons subtracts, is unchecked, as are the density, the permittivity and the bonds.", "properties": {}}, "caveats": ["By our own rule, a cell is partly crystallised if its cations' strongest Bragg peak is over half a perfect crystal's. Glassy ones have 0.15 to 0.4 of it, and some lie between.", "The hybrid's gaps of these glasses can miss those of real films by about 2 eV either way. Silica's is 9.9 eV against a measured 8.9 (Afanas'ev and Stesmans, 2000)."], "quench_ps": 14.7, "partly_crystallised": false, "density_g_cm3": 3.552, "optical_permittivity_zz": 4.396, "gap_ev": {"r2scan": 3.466, "hse06": 4.676, "dielectric_dependent_pbe0": 5.226, "dielectric_dependent_pbe0_with_vibrations": 4.909}, "cations": {"Ti": {"anions_around": 5.143, "median_bond_angstrom": 1.903}, "Zr": {"anions_around": 6.143, "median_bond_angstrom": 2.099}}, "largest_force_left_ev_angstrom": 0.026, "structure_from_learned_potential": {"lattice_angstrom": [[11.379, 0.0, 0.0], [0.0, 11.379, 0.0], [0.0, 0.0, 11.379]], "sites_fractional": [["O", 0.6071, 0.0332, 0.9131], ["O", 0.5768, 0.1021, 0.5383], ["O", 0.8159, 0.2847, 0.1559], ["O", 0.0085, 0.8802, 0.8866], ["O", 0.8407, 0.004, 0.8533], ["O", 0.6833, 0.7069, 0.0559], ["Ti", 0.7371, 0.3307, 0.7408], ["Ti", 0.941, 0.9937, 0.4772], ["Ti", 0.4451, 0.1948, 0.0572], ["Ti", 0.9511, 0.0232, 0.9842], ["Ti", 0.1713, 0.8488, 0.8794], ["Ti", 0.9549, 0.5122, 0.7402], ["Ti", 0.7354, 0.1154, 0.9083], ["O", 0.7072, 0.7892, 0.818], ["O", 0.918, 0.1256, 0.2822], ["O", 0.5892, 0.3758, 0.7356], ["Ti", 0.0665, 0.0446, 0.2588], ["O", 0.6876, 0.2481, 0.3479], ["O", 0.3469, 0.2904, 0.1438], ["Ti", 0.7134, 0.3794, 0.4279], ["O", 0.3254, 0.4978, 0.8716], ["O", 0.9052, 0.1307, 0.5756], ["Zr", 0.7388, 0.1153, 0.2403], ["Ti", 0.9543, 0.2909, 0.2419], ["O", 0.3867, 0.0545, 0.0925], ["O", 0.476, 0.6736, 0.4494], ["O", 0.9815, 0.1692, 0.9348], ["O", 0.6813, 0.6407, 0.6208], ["O", 0.1315, 0.7507, 0.2219], ["O", 0.225, 0.9852, 0.8161], ["Zr", 0.3092, 0.1205, 0.7496], ["Ti", 0.1865, 0.5753, 0.8541], ["O", 0.6833, 0.4823, 0.1312], ["Ti", 0.9261, 0.5586, 0.4247], ["O", 0.1363, 0.3121, 0.5315], ["O", 0.5069, 0.3752, 0.0129], ["O", 0.9875, 0.9081, 0.334], ["O", 0.7298, 0.1678, 0.7415], ["Ti", 0.5501, 0.6908, 0.9747], ["O", 0.2261, 0.9882, 0.2745], ["O", 0.49, 0.8269, 0.9086], ["O", 0.2397, 0.4883, 0.14], ["O", 0.5828, 0.5876, 0.8538], ["Ti", 0.7181, 0.6295, 0.7724], ["O", 0.3499, 0.31, 0.695], ["O", 0.7782, 0.5163, 0.3589], ["O", 0.8109, 0.0655, 0.0604], ["Ti", 0.6824, 0.3382, 0.0713], ["O", 0.032, 0.4101, 0.1603], ["O", 0.5705, 0.4324, 0.4746], ["Ti", 0.4768, 0.982, 0.5639], ["O", 0.9245, 0.3481, 0.388], ["O", 0.6318, 0.9822, 0.2406], ["Zr", 0.0751, 0.5984, 0.1497], ["O", 0.7135, 0.9502, 0.6739], ["O", 0.7684, 0.3276, 0.574], ["O", 0.1779, 0.8289, 0.4642], ["O", 0.7296, 0.2893, 0.9233], ["O", 0.7852, 0.0197, 0.4383], ["O", 0.1262, 0.6426, 0.9874], ["Ti", 0.4493, 0.5163, 0.4227], ["O", 0.1698, 0.3004, 0.9806], ["O", 0.3204, 0.4784, 0.5043], ["O", 0.9464, 0.8996, 0.6044], ["O", 0.4438, 0.6118, 0.0619], ["O", 0.2075, 0.7217, 0.7896], ["Ti", 0.3095, 0.921, 0.1443], ["Ti", 0.4018, 0.4718, 0.1205], ["Ti", 0.5682, 0.9127, 0.8044], ["Zr", 0.8716, 0.8565, 0.7557], ["O", 0.1084, 0.2121, 0.2235], ["O", 0.065, 0.5799, 0.3449], ["Ti", 0.5709, 0.7405, 0.5584], ["Zr", 0.5516, 0.8493, 0.3077], ["O", 0.4495, 0.4826, 0.268], ["Ti", 0.2359, 0.3993, 0.6134], ["O", 0.4916, 0.8279, 0.6635], ["Ti", 0.1827, 0.329, 0.1294], ["O", 0.6622, 0.7168, 0.2879], ["O", 0.1512, 0.2202, 0.757], ["O", 0.4701, 0.0289, 0.7338], ["Ti", 0.0664, 0.7603, 0.3667], ["O", 0.9252, 0.7106, 0.4483], ["O", 0.2447, 0.856, 0.0183], ["Ti", 0.0574, 0.2882, 0.8583], ["O", 0.4055, 0.9376, 0.4185], ["O", 0.6051, 0.8719, 0.481], ["O", 0.1468, 0.5061, 0.6961], ["O", 0.7966, 0.4837, 0.7911], ["O", 0.313, 0.0495, 0.5795], ["O", 0.4041, 0.2068, 0.8947], ["Zr", 0.4466, 0.3764, 0.8356], ["O", 0.0404, 0.467, 0.8732], ["O", 0.8992, 0.6713, 0.757], ["O", 0.098, 0.0626, 0.4422], ["Ti", 0.2405, 0.9721, 0.4456], ["Ti", 0.7291, 0.0804, 0.5876], ["Ti", 0.7431, 0.6253, 0.1853], ["O", 0.0504, 0.9964, 0.1087], ["O", 0.4185, 0.8245, 0.1943], ["O", 0.9463, 0.4905, 0.5745], ["O", 0.6026, 0.1985, 0.1194], ["O", 0.9012, 0.634, 0.1666], ["O", 0.9373, 0.3287, 0.7362], ["Zr", 0.9653, 0.2937, 0.559]]}, "structure_after_r2scan": {"lattice_angstrom": [[11.517, 0.326, 0.217], [0.326, 11.392, -0.118], [0.217, -0.118, 11.056]], "sites_fractional": [["O", 0.6152, 0.0397, 0.9046], ["O", 0.5656, 0.0967, 0.5372], ["O", 0.8063, 0.2886, 0.1621], ["O", 0.0045, 0.8785, 0.8823], ["O", 0.8617, 0.0299, 0.8291], ["O", 0.6457, 0.732, 0.1339], ["Ti", 0.7322, 0.3462, 0.7484], ["Ti", 0.9467, 0.9986, 0.4706], ["Ti", 0.4503, 0.1949, 0.0623], ["Ti", 0.955, 0.0315, 0.9749], ["Ti", 0.1673, 0.8441, 0.8811], ["Ti", 0.9524, 0.5128, 0.7478], ["Ti", 0.7368, 0.1214, 0.893], ["O", 0.72, 0.8117, 0.8219], ["O", 0.9222, 0.1215, 0.2695], ["O", 0.5854, 0.4004, 0.7493], ["Ti", 0.0727, 0.0387, 0.2459], ["O", 0.6945, 0.2381, 0.3697], ["O", 0.3442, 0.2913, 0.1522], ["Ti", 0.719, 0.3797, 0.4312], ["O", 0.3201, 0.4945, 0.8644], ["O", 0.8975, 0.1376, 0.5645], ["Zr", 0.7435, 0.111, 0.2438], ["Ti", 0.9511, 0.2847, 0.2334], ["O", 0.3979, 0.0537, 0.0904], ["O", 0.4568, 0.6661, 0.4907], ["O", 0.9881, 0.1825, 0.9454], ["O", 0.6857, 0.641, 0.6308], ["O", 0.1142, 0.7379, 0.208], ["O", 0.213, 0.9864, 0.8262], ["Zr", 0.3051, 0.1102, 0.7531], ["Ti", 0.1846, 0.5793, 0.8418], ["O", 0.6689, 0.4887, 0.1456], ["Ti", 0.9312, 0.5575, 0.4249], ["O", 0.1378, 0.308, 0.5164], ["O", 0.5022, 0.3745, 0.0152], ["O", 0.9924, 0.9063, 0.3248], ["O", 0.7169, 0.1832, 0.7303], ["Ti", 0.5318, 0.7121, 0.0205], ["O", 0.2302, 0.9741, 0.2598], ["O", 0.4927, 0.8396, 0.9238], ["O", 0.2261, 0.4859, 0.1314], ["O", 0.6105, 0.6246, 0.9006], ["Ti", 0.7244, 0.6474, 0.7867], ["O", 0.3542, 0.2883, 0.6926], ["O", 0.7864, 0.5133, 0.3593], ["O", 0.8131, 0.0674, 0.0511], ["Ti", 0.6733, 0.3415, 0.0785], ["O", 0.0263, 0.4025, 0.1507], ["O", 0.5748, 0.4391, 0.471], ["Ti", 0.4791, 0.971, 0.5586], ["O", 0.9255, 0.34, 0.3863], ["O", 0.6436, 0.9788, 0.2285], ["Zr", 0.0605, 0.5903, 0.1351], ["O", 0.731, 0.9582, 0.6592], ["O", 0.7742, 0.3502, 0.5809], ["O", 0.1844, 0.8179, 0.4486], ["O", 0.7296, 0.2932, 0.9258], ["O", 0.7885, 0.0192, 0.4227], ["O", 0.1162, 0.6559, 0.9749], ["Ti", 0.4404, 0.5166, 0.438], ["O", 0.1835, 0.2945, 0.9706], ["O", 0.3213, 0.4589, 0.5197], ["O", 0.9636, 0.8997, 0.5929], ["O", 0.4224, 0.609, 0.056], ["O", 0.2107, 0.7229, 0.7762], ["Ti", 0.3249, 0.9199, 0.1272], ["Ti", 0.3891, 0.4738, 0.1241], ["Ti", 0.5694, 0.9093, 0.8056], ["Zr", 0.8786, 0.8648, 0.7465], ["O", 0.1093, 0.2039, 0.2133], ["O", 0.0649, 0.5698, 0.3368], ["Ti", 0.593, 0.7264, 0.5293], ["Zr", 0.5651, 0.8471, 0.2877], ["O", 0.4304, 0.4988, 0.2749], ["Ti", 0.2298, 0.3753, 0.6179], ["O", 0.5237, 0.8288, 0.6592], ["Ti", 0.1821, 0.3234, 0.1255], ["O", 0.6525, 0.6968, 0.3562], ["O", 0.1497, 0.2302, 0.7408], ["O", 0.4635, 0.0229, 0.7354], ["Ti", 0.0649, 0.756, 0.362], ["O", 0.9228, 0.7109, 0.4463], ["O", 0.2545, 0.8435, 0.0132], ["Ti", 0.0583, 0.2953, 0.8616], ["O", 0.4079, 0.9301, 0.4007], ["O", 0.6017, 0.8775, 0.4669], ["O", 0.1387, 0.4962, 0.6973], ["O", 0.796, 0.4943, 0.8021], ["O", 0.3064, 0.0319, 0.5803], ["O", 0.4057, 0.2009, 0.9008], ["Zr", 0.4373, 0.364, 0.8325], ["O", 0.0346, 0.4698, 0.8864], ["O", 0.9017, 0.6746, 0.7592], ["O", 0.1003, 0.0576, 0.433], ["Ti", 0.2461, 0.959, 0.438], ["Ti", 0.721, 0.085, 0.5725], ["Ti", 0.7347, 0.6127, 0.221], ["O", 0.0595, 0.9909, 0.0913], ["O", 0.4351, 0.8153, 0.1709], ["O", 0.9513, 0.4896, 0.5753], ["O", 0.6023, 0.2048, 0.1308], ["O", 0.8831, 0.627, 0.1685], ["O", 0.9362, 0.3316, 0.7422], ["Zr", 0.9698, 0.2918, 0.5603]]}, "run_times": ["r²SCAN and HSE06 on the channel's crystal in our DFT code (8 atoms): 227 s on 16 vCPUs (AMD EPYC).", "melt and quench of the insulator on the channel with PET-MAD, 10 runs (224 atoms): 1,045 to 4,092 s each on 16 vCPUs (AMD EPYC).", "r²SCAN relaxation of the stack in our DFT code, 10 runs (224 atoms): 155 to 643 s each on 16 vCPUs (AMD EPYC, Intel Xeon).", "melt, quench and vibrations of the glass with PET-MAD, on its energy's gradient, 6 runs (105 atoms): 2,030 to 4,147 s each on 4 vCPUs (AMD EPYC, Intel Xeon).", "r²SCAN relaxation of the glass in our DFT code, 6 runs (105 atoms): 152 to 513 s each on 16 vCPUs (AMD EPYC, Intel Xeon).", "levels of the glass in our DFT code, once with HSE06 and twice with dielectric-dependent PBE0, 6 runs (105 atoms): 256 to 334 s each on 16 vCPUs (AMD EPYC)."]}